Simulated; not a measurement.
{"formula": "Nb21S8", "space_group": "I4/m", "property": "surface energy and work function", "of": {"face": "(1 1 0)", "termination": "half a plane of Nb, with Nb at 0.09 Å and S at 0.87 Å beneath it as cut"}, "method": {"name": "r²SCAN on a slab", "program": "dft", "known_error": "In our r²SCAN tests, work functions were 0.2 eV too low on average and up to 0.7 (37 faces of 16 crystals), and five elements' mean surface energies within 21% of measurement; compounds' are untested."}, "notes": ["The surface stress is rough: in our test on one face of a metal, it went from 0.8 to 1.9 N/m with the mesh and the thickness.", "The cut leaves half of one plane on each side, and a face that ends in a whole plane can have very different values.", "The cut breaks 29.9 Nb–Nb (2.94 to 3.40 Å) and 29.9 Nb–S (2.43 to 2.57 Å) bonds per nm², for the two new faces together.", "The slab is bare and stoichiometric. A learned potential (PET-OMat) chose its cut and starting positions, from which r²SCAN relaxed it. A reconstruction may have been missed, and no other thickness was tried."], "values": {"surface_energy_J_per_m2": 1.7, "work_function_eV": 3.75, "tensile_surface_stress_averaged_over_directions_N_per_m": 0.8, "outer_atoms_move_out_from_slab_middle_A": {"Nb": -0.13}}, "structure": {"cell": {"a": 16.84, "c": 3.369}, "sites": [["Nb", "2a", 0, 0, 0], ["Nb", "8h", 0.0198, 0.2775, 0], ["Nb", "8h", 0.0816, 0.5497, 0], ["Nb", "8h", 0.1852, 0.3838, 0], ["Nb", "8h", 0.1909, 0.8015, 0], ["Nb", "8h", 0.3656, 0.4516, 0], ["S", "8h", 0.0643, 0.1371, 0], ["S", "8h", 0.2129, 0.6356, 0]], "relaxed_in": "r²SCAN", "starting_structure": "a calculated one from the Materials Project", "slab": {"atoms": 58, "thickness_A": 11.9, "surface_cell": {"a": 3.37, "b": 23.81, "gamma": 90.0}}}, "ground_state": {"method": "r²SCAN", "program": "dft", "energy_above_hull_meV_per_atom": 7, "magnetic_order": "none"}, "notes_on_the_results": {"notes": ["Another cut of this face gives 1.67 J/m², as the mean of its two sides."]}, "run_times": {"this_property": ["The learned potential PET-OMat, first guess at the structure, which DFT may not use (29 atoms): 12 s on 4 vCPUs (Intel Xeon).", "The learned potential PET-OMat, screening and relaxations of candidate slabs, 4 runs: from 39 s (at most 112 atoms, 1 face) to 2.3 min (at most 180 atoms, 1 face) on 16 vCPUs, summing to 5.8 min.", "r²SCAN relaxation in a fixed cell, 4 runs (cell with vacuum): from 64 s (29 atoms, 33 k-points, 7 steps) to 2.4 min (58 atoms, 22 k-points, 10 steps) on 16 vCPUs (AMD EPYC), summing to 6.8 min.", "r²SCAN single point, 8 runs: from 78 s (58 atoms, 51 k-points, cell with vacuum) to 4.5 min (58 atoms, 306 k-points) on 16 vCPUs (AMD EPYC), summing to 16 min.", "Together these used 7.6 vCPU-hours.", "These runs were for 4 cuts of its faces together."]}}